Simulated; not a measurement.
{"formula": "Ag3In4", "space_group": "P6/mmm", "property": "Bader charges", "method": {"name": "r²SCAN, with Bader's analysis of the density", "program": "our DFT code", "known_error": "In our tests on over 100 crystals, our DFT code's and VASP's mean charges of an element differed by 0.01 e in the median, and by about 0.3 e at most, in perchlorates, where our DFT code's match a calculation with all the electrons."}, "notes": ["A Bader charge is not an oxidation state: in a salt it's usually smaller, and in an alloy it also counts how the atoms share the space.", "Our own script averages the atoms' charges, and gives any maximum of the density on a bond between two like atoms of a non-metal or metalloid to those atoms.", "Electrons between the atoms, as in an electride, count as an atom's unless the density has a maximum there."], "caution": "The crystal's structure or ground state is in some doubt; see the notes after the results.", "values": {"mean_charges_e": {"Ag": -0.21, "In": 0.16}, "mean_basin_volumes_Å3": {"Ag": 19.7, "In": 23.2}}, "structure": {"cell": {"a": 5.643, "c": 5.517}, "sites": [["Ag", "3f", 0.5, 0, 0], ["In", "2d", "1/3", "2/3", 0.5], ["In", "2e", 0, 0, 0.251]], "relaxed_in": "r²SCAN", "starting_structure": "a calculated one from the Alexandria database"}, "ground_state": {"method": "r²SCAN", "program": "our DFT code", "energy_above_hull_meV_per_atom": 96, "magnetic_order": "none"}, "notes_on_the_results": {"notes": ["The remaining notes are on the crystal's structure and ground state.", "Another structure of this formula, one from Alexandria in space group P-3, lies 33 meV per atom below the crystal."]}, "run_times": {"this_property": ["Our DFT code, r²SCAN single point with Bader charges (7 atoms, 9×9×9 k-mesh): 22 s on 4 vCPUs (Intel Xeon)."]}}